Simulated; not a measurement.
{"formula": "TlPbRhF6", "space_group": "P-31c", "property": "spin–orbit splittings at the band edges", "method": {"name": "r²SCAN with spin–orbit coupling", "program": "dft", "known_error": "In our tests on 11 semiconductors with no atom heavier than tellurium, r²SCAN's split-off energies were typically 5% under the measured ones (in Carrier and Wei, arXiv:cond-mat/0403409), while its gaps are usually too narrow, and its spin splittings have had only one test against measurement (Sakano et al., arXiv:1205.3005)."}, "notes": ["The bands, and so the gap, were made self-consistent with spin–orbit coupling, with no atom moved.", "The crystal has an inversion, which with time reversal keeps every level twofold, so no band's spins are split.", "Coordinates of k are in the reciprocal axes of the conventional cell.", "The remaining notes are on the crystal's structure and ground state.", "In our tests on compounds of Rh, Ir, Pd, Pt or Au with oxygen or a halogen, the gap in r²SCAN was typically 30 to 50% narrower than HSE06's, which may itself be too wide.", "With spin–orbit coupling a gap in r²SCAN is usually too narrow, so it needn't be nearer the real one than the gap without."], "values": {"r²SCAN_gap_without_the_coupling_eV": 2.29, "r²SCAN_gap_with_the_coupling_eV": 2.17, "valence_top_at": "near k = (0.29, 0, 0)", "conduction_bottom_at": "M", "valence_spin_splitting_meV": 0, "valence_spin_splitting_coefficient_α_eV_Å": 0, "conduction_spin_splitting_meV": 0, "conduction_spin_splitting_coefficient_α_eV_Å": 0}, "structure": {"cell": {"a": 6.082, "c": 10.639}, "sites": [["Tl", "2b", 0, 0, 0], ["Pb", "2c", "1/3", "2/3", 0.25], ["Rh", "2d", "2/3", "1/3", 0.25], ["F", "12i", 0.0584, 0.3987, 0.6455]], "relaxed_in": "r²SCAN", "starting_structure": "a calculated one from the Alexandria database"}, "ground_state": {"method": "r²SCAN", "program": "dft", "energy_above_hull_meV_per_atom": 59, "magnetic_order": "none"}, "notes_on_the_results": {"notes": ["Without the coupling, neither edge is a threefold level that lies clear of the other bands, so no split-off energy is given."]}, "run_times": {"this_property": ["r²SCAN+SOC single point with band energies (18 atoms, 48 k-points, with a search for the band edges over many further k-points): 17 s on 16 vCPUs (Intel Xeon)."]}}